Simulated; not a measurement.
{"formula": "MgZn6V12O24", "space_group": "P1", "property": "relaxed structure and formation energy", "method": {"name": "r²SCAN+U (U = 1 eV on V)", "program": "dft", "known_error": "On oxides and halides with a U in our tests, it missed measured formation enthalpies by 0.03 eV per atom and volumes by 1% on average. Its competing phases and elements may have used any of our builds. Put on one zero, their energies agreed within 0.13 meV per atom in nine of ten, but about one magnetic run in fifty ended in another state."}, "notes": ["A learned potential took the relaxation's first steps, and DFT finished it. No distortion of lower symmetry was looked for, except any that an order of spins or orbitals brings, so the crystal may be unstable against one.", "The hull is built from a list of measured and predicted phases of these elements, in the same method. Most of those were relaxed by a learned potential and then loosely by DFT, which in a few left the potential's cell as it was.", "The energies of the metals with a U, and of O₂, F₂ and Cl₂, each have a shift that is fitted to measured formation enthalpies.", "A label such as Zn1 counts that element's sites, in the structure's order.", "The formation energy is relative to hcp Mg, hcp Zn, V's fitted energy and O₂'s fitted energy.", "Its gap is called direct or indirect in the zone of the magnetic cell, which is twice as large as the crystal's primitive cell and folds its bands.", "In our tests on oxides, the gap in r²SCAN with a U missed measured ones by 0.5 eV on average, and was about as often too wide as too narrow.", "r²SCAN+U can choose the wrong magnetic order, or give one to a crystal that really has none."], "caution": "Some of these results are doubtful; see the notes after them.", "values": {"formation_energy_eV_per_atom": -2.276, "energy_above_hull_meV_per_atom": 68, "band_gap_eV": 0.83, "gap_is_direct": false, "least_direct_gap_eV": 0.87, "density_g_per_cm3": 5.19, "volume_Å3_per_atom": 10.5, "magnetic_order": "antiferromagnetic", "kind_of_order_is_decided_in_this_method": true, "net_moment_μB_per_formula_unit": 0.0, "dimensions_of_bonding": 3, "is_polar": true, "nearest_neighbours_Å": {"Zn–O": 1.89, "V–O": 1.94, "Mg–O": 2.06}, "neighbours": {"Mg": "6 O at 2.06 to 2.12 Å [MgO₆ octahedron, angles 81 to 97°]", "Zn1, Zn2, Zn5 and Zn6": "4 O at 1.93 to 1.99 Å [ZnO₄ tetrahedron, angles 104 to 115°]", "Zn3": "3 O at 1.89 Å [ZnO₃ trigonal plane]", "Zn4": "6 O at 2.06 to 2.22 Å and 2 V at 2.56 and 2.62 Å [ZnO₆ octahedron, angles 82 to 100°]", "V1": "6 O at 2.07 to 2.26 Å and 1 V at 2.71 Å [VO₆ octahedron, angles 77 to 99°]", "V2, V4, V5, V6 and V10": "6 O at 1.95 to 2.11 Å [VO₆ octahedron, angles 83 to 100°]", "V3, V8 and V11": "6 O at 1.94 to 2.25 Å [VO₆ octahedron, uneven bonds, angles 79 to 101°]", "V7": "6 O at 1.99 to 2.29 Å and 1 Zn at 2.62 Å [VO₆ octahedron, uneven bonds, angles 80 to 100°]", "V9": "6 O at 1.96 to 2.14 Å and 1 Zn at 2.56 Å [VO₆ octahedron, angles 85 to 99°]", "V12": "6 O at 2.01 to 2.11 Å and 1 V at 2.71 Å [VO₆ octahedron, angles 80 to 97°]", "O1, O2, O5, O6, O7, O11, O12, O13, O14, O15, O18, O19, O20, O23 and O24": "1 Zn at 1.93 to 1.99 Å and 3 V at 1.94 to 2.11 Å", "O3": "1 Zn at 1.89 Å, 1 Mg at 2.06 Å and 3 V (1 at 2.10, 1 at 2.16 and 1 at 2.20 Å)", "O4": "1 Mg at 2.09 Å, 4 V at 2.11 to 2.29 Å and 1 Zn at 2.13 Å", "O8": "3 V (1 at 1.95, 1 at 1.99 and 1 at 2.06 Å) and 1 Zn at 1.98 Å", "O9 and O22": "3 V at 2.06 to 2.14 Å, 1 Mg at 2.08 to 2.12 Å and 1 Zn at 2.12 to 2.22 Å", "O10": "3 V (1 at 2.01, 1 at 2.07 and 1 at 2.09 Å) and 1 Zn at 2.06 Å", "O16": "2 Zn at 1.89 and 2.11 Å, 2 V at 2.07 and 2.11 Å and 1 Mg at 2.08 Å", "O17": "2 Zn at 1.89 and 2.08 Å and 3 V (1 at 2.09, 1 at 2.15 and 1 at 2.16 Å)", "O21": "3 V (1 at 1.98, 1 at 2.07 and 1 at 2.11 Å) and 1 Mg at 2.06 Å"}, "shortest_distances_of_other_pairs_Å": {"Mg–V": 2.56, "Mg–Zn": 2.93, "Zn–Zn": 3.09}, "lowest_mixture_of_other_formulas": [{"formula": "ZnV2O4", "space_group": "I4_1/a", "share_of_atoms": 0.76, "formation_energy_eV_per_atom": -2.34, "structure_is_from": "the Materials Project"}, {"formula": "Mg3ZnV8O16", "space_group": "C222", "share_of_atoms": 0.217, "formation_energy_eV_per_atom": -2.611, "structure_is_by_analogy": true}, {"formula": "Zn", "share_of_atoms": 0.023}], "energy_above_that_mixture_meV_per_atom": 68}, "structure": {"cell": {"a": 5.944, "b": 5.963, "c": 14.793, "alpha": 84.43, "beta": 90.57, "gamma": 60.1}, "sites": [["Mg", "1a", -0.0003, 0.0128, 0.0009], ["Zn", "1a", 0.0565, 0.4068, 0.2902], ["Zn", "1a", 0.4566, 0.5932, 0.7015], ["Zn", "1a", 0.4902, 0.5283, 0.9289], ["Zn", "1a", 0.5056, 0.0157, 0], ["Zn", "1a", 0.736, 0.0387, 0.3779], ["Zn", "1a", 0.7838, 0.949, 0.6189], ["V", "1a", 0.0024, 0.5042, 0.0164], ["V", "1a", 0.0288, 0.9495, 0.1754], ["V", "1a", 0.1251, 0.2681, 0.6671], ["V", "1a", 0.2573, 0.4954, 0.4983], ["V", "1a", 0.2567, 0.9964, 0.4991], ["V", "1a", 0.4006, 0.7147, 0.3338], ["V", "1a", 0.4815, 0.0579, 0.8218], ["V", "1a", 0.5384, 0.4444, 0.1586], ["V", "1a", 0.5351, 0.9473, 0.1743], ["V", "1a", 0.7625, 0.4942, 0.4983], ["V", "1a", 0.97, 0.0611, 0.8201], ["V", "1a", 0.9746, 0.5602, 0.8317], ["O", "1a", 0.0735, 0.3628, 0.4245], ["O", "1a", 0.1031, 0.84, 0.4218], ["O", "1a", 0.1236, 0.7193, 0.9187], ["O", "1a", 0.1503, 0.2037, 0.9175], ["O", "1a", 0.2273, 0.0545, 0.2528], ["O", "1a", 0.2404, 0.5908, 0.246], ["O", "1a", 0.2813, 0.4116, 0.7528], ["O", "1a", 0.2873, 0.927, 0.7547], ["O", "1a", 0.3366, 0.8293, 0.0916], ["O", "1a", 0.3649, 0.2933, 0.0888], ["O", "1a", 0.4152, 0.1494, 0.5754], ["O", "1a", 0.4452, 0.6289, 0.5704], ["O", "1a", 0.5694, 0.385, 0.4176], ["O", "1a", 0.5572, 0.8499, 0.4186], ["O", "1a", 0.6896, 0.5972, 0.2419], ["O", "1a", 0.6761, 0.1736, 0.9094], ["O", "1a", 0.6714, 0.7138, 0.919], ["O", "1a", 0.7148, 0.0852, 0.2427], ["O", "1a", 0.8054, 0.9026, 0.7521], ["O", "1a", 0.8182, 0.4062, 0.7529], ["O", "1a", 0.8482, 0.2996, 0.0867], ["O", "1a", 0.8496, 0.8297, 0.0871], ["O", "1a", 0.9594, 0.1405, 0.5778], ["O", "1a", 0.9516, 0.6016, 0.5793]], "relaxed_in": "r²SCAN+U (U = 1 eV on V)", "before_relaxation": {"source": "a calculated one from the Materials Project", "space_group": "P1", "cell": {"a": 6.031, "b": 6.063, "c": 15.137, "alpha": 83.94, "beta": 89.89, "gamma": 60.41}, "sites": [["Mg", "1a", 0, 0, 0], ["Zn", "1a", 0.0419, 0.4096, 0.291], ["Zn", "1a", 0.4729, 0.5899, 0.7034], ["Zn", "1a", 0.5032, 0.5053, 0.945], ["Zn", "1a", 0.5039, 0.0025, 0.0025], ["Zn", "1a", 0.7341, 0.0466, 0.3753], ["Zn", "1a", 0.7856, 0.9499, 0.6188], ["V", "1a", 0.0011, 0.4972, 0.023], ["V", "1a", 0.0157, 0.9527, 0.1746], ["V", "1a", 0.1294, 0.27, 0.6639], ["V", "1a", 0.2606, 0.4959, 0.4983], ["V", "1a", 0.2606, 0.9966, 0.4977], ["V", "1a", 0.3909, 0.7227, 0.3332], ["V", "1a", 0.4981, 0.046, 0.8245], ["V", "1a", 0.5182, 0.455, 0.1622], ["V", "1a", 0.5211, 0.9553, 0.1737], ["V", "1a", 0.7611, 0.4974, 0.4981], ["V", "1a", 0.9873, 0.0397, 0.8248], ["V", "1a", 0.9896, 0.5496, 0.8282], ["O", "1a", 0.0806, 0.3607, 0.4262], ["O", "1a", 0.1035, 0.8502, 0.4208], ["O", "1a", 0.1313, 0.6892, 0.9227], ["O", "1a", 0.1633, 0.1889, 0.9143], ["O", "1a", 0.2067, 0.0599, 0.2528], ["O", "1a", 0.2145, 0.6041, 0.2461], ["O", "1a", 0.3, 0.3947, 0.7517], ["O", "1a", 0.3083, 0.9328, 0.7492], ["O", "1a", 0.3268, 0.8211, 0.0899], ["O", "1a", 0.348, 0.3145, 0.0808], ["O", "1a", 0.4159, 0.1418, 0.5778], ["O", "1a", 0.4409, 0.6329, 0.5707], ["O", "1a", 0.5593, 0.3905, 0.4184], ["O", "1a", 0.5709, 0.8419, 0.4216], ["O", "1a", 0.6729, 0.593, 0.2468], ["O", "1a", 0.6756, 0.1601, 0.9111], ["O", "1a", 0.6866, 0.6931, 0.9203], ["O", "1a", 0.7033, 0.1107, 0.2409], ["O", "1a", 0.8069, 0.8919, 0.7541], ["O", "1a", 0.8413, 0.3989, 0.7501], ["O", "1a", 0.8421, 0.3058, 0.0779], ["O", "1a", 0.8445, 0.825, 0.0849], ["O", "1a", 0.9522, 0.1524, 0.5762], ["O", "1a", 0.963, 0.6013, 0.5799]]}}, "notes_on_the_results": {"notes": ["Through its 6 O, Mg shares faces with 2 V, edges with 2 Zn and 2 V, and corners with 2 Zn and 8 V. Through their 4 O, Zn1, Zn2, Zn5 and Zn6 each share corners with 12 V. Through its 3 O, Zn3 shares corners with 2 Mg, 2 Zn (Zn–O–Zn 101 to 109°) and 8 V. Through its 6 O, Zn4 shares faces with 2 V, edges with 2 Mg and 2 V, and corners with 2 Zn (Zn–O–Zn 101 to 109°) and 8 V. Through its 6 O, each V shares faces with 0 to 1 Mg, 0 to 1 Zn and 0 to 1 V, edges with 0 to 2 Mg, 0 to 2 Zn and 0 to 6 V, and corners with 0 to 2 Mg, 2 to 7 Zn and 0 to 10 V (V–O–V 126 to 142°).", "Without a learned potential's first steps, DFT ends in a similar structure, which isn't clearly lower.", "No other structure of this formula was found to lie lower.", "Occupations of the d shells' natural orbitals, out of 1 for each spin, with U = 1 eV on V: V1, majority 0.98, 0.97, 0.71, 0.18 × 2 and minority 0.15 × 2, 0.06, 0.05 × 2; V2, majority 0.98, 0.96, 0.27, 0.24, 0.17 and minority 0.22, 0.21, 0.10, 0.09, 0.08; V3, majority 0.97, 0.90, 0.50, 0.23, 0.21 and minority 0.20, 0.19, 0.08, 0.07 × 2; V4, majority 0.98, 0.95, 0.27, 0.23, 0.15 and minority 0.23, 0.21, 0.11, 0.08 × 2. Other sites are left out.", "The electrons with a U may settle in several states, and this is the lowest that a search found in this cell."]}, "run_times": {"relaxation_and_ground_state": ["The learned potential PET-OMat, first guess at the structure, which DFT may not use (43 atoms): 21 s on 4 vCPUs (AMD EPYC).", "r²SCAN+U single point, 148 runs: from 17 s (86 atoms, 6 k-points, spin-polarised, light settings) to 16 min (86 atoms, 48 k-points, spin-polarised) on 16 vCPUs, summing to 6.1 h.", "r²SCAN+U search for the lowest filling of the orbitals, 4 runs (spin-polarised, light settings): from 3.5 min (86 atoms, 4 k-points) to 44 min (43 atoms, 9 k-points) on 16 vCPUs (Intel Xeon), summing to 67 min.", "r²SCAN+U relaxation, 13 runs (spin-polarised): from 2.2 min (43 atoms, 50 k-points, 7 steps) to 49 min (43 atoms, 112 k-points, 20 steps) on 16 vCPUs, summing to 4.0 h.", "r²SCAN+U single point, 7 runs (43 atoms, spin-polarised, light settings): from 2.0 min (50 k-points) to 26 min (40 k-points) on 16 vCPUs, summing to 60 min.", "r²SCAN+U single point (86 atoms, 25 k-points, spin-polarised, light settings): 15 min on 32 vCPUs (Intel Xeon).", "r²SCAN+U relaxation, with its SCF unconverged (43 atoms, 112 k-points, spin-polarised, 2 steps): 1.9 h on 16 vCPUs (Intel Xeon).", "r²SCAN+U relaxation (43 atoms, 112 k-points, spin-polarised, 12 steps): 3.1 h on 32 vCPUs (Intel Xeon).", "r²SCAN+U single point, with its SCF unconverged (86 atoms, 25 k-points, spin-polarised, light settings): 26 min on 16 vCPUs (Intel Xeon).", "r²SCAN+U single point with band energies, 2 runs (86 atoms, 48 k-points, spin-polarised): 13 min (bands at 60 k-points) and 14 min (bands at 121 k-points) on 16 vCPUs (Intel Xeon).", "Together these used 348 vCPU-hours."]}}